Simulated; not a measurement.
{"material": "amorphous Ta₅₄Ti₃₆Bi₁₀ oxide", "nominal_atomic_percent": {"Bi": 3.11, "O": 68.94, "Ta": 16.77, "Ti": 11.18}, "how_its_cells_were_made": "The learned potential PET-MAD-S 1.6 cooled 6 melts of about 100 atoms (starting temperature 4000 to 4400 K) at 87 to 97 K/ps, with its pressure corrected to DFT's, to 45% of their starting temperature, and then to 300 K in a few ps. VASP, in r²SCAN+rVV10 without spin, then relaxed each glass's atoms and volume at 0 K. Springs kept the hot anions from pairing. So fast a quench leaves more disorder than a real glass has, and the composition may really crystallise or unmix.", "cell": "Number 2 of 6. One cell's values scatter about the glass's.", "atoms_in_the_cell": {"Bi": 3, "O": 69, "Ta": 17, "Ti": 11}, "structure": {"method": "A learned potential's quench, last relaxed in r²SCAN+rVV10 by our DFT code.", "cubic_cell_side_angstrom": 10.851, "positions_angstrom": {"Bi": [[9.14, 5.64, 10.58], [5.22, 0.87, 1.97], [1.99, 9.89, 6.96]], "O": [[6.61, 9.16, 2.17], [6.22, 4.4, 2.68], [2.77, 0.66, 2.18], [8.29, 6.83, 1.51], [10.8, 7.34, 1.77], [0.57, 10.74, 3.79], [3.82, 0.09, 8.29], [2.9, 3.74, 8.62], [9.64, 6.27, 6.82], [3.66, 6.13, 9.01], [2.0, 1.41, 10.13], [5.9, 4.48, 9.44], [2.66, 4.08, 0.6], [2.42, 9.18, 10.17], [9.07, 0.79, 4.75], [4.35, 9.63, 3.43], [3.54, 8.52, 7.88], [8.33, 5.29, 3.77], [0.3, 5.84, 4.2], [10.62, 10.73, 8.73], [5.35, 8.12, 10.59], [0.45, 10.18, 0.55], [9.94, 9.64, 6.42], [0.72, 5.65, 8.74], [7.05, 1.24, 0.66], [2.12, 8.9, 5.06], [7.27, 1.91, 8.97], [4.13, 2.68, 3.15], [2.34, 6.36, 6.35], [4.2, 10.62, 0.13], [2.12, 9.0, 1.97], [2.0, 4.27, 2.83], [9.65, 1.44, 10.54], [8.35, 8.35, 8.01], [0.16, 2.77, 4.28], [0.43, 4.45, 6.42], [0.71, 8.2, 7.62], [5.09, 2.92, 0.93], [2.87, 3.42, 5.34], [4.25, 5.43, 3.61], [8.19, 9.42, 10.82], [8.2, 2.51, 3.17], [3.12, 0.61, 4.9], [5.77, 6.97, 8.04], [8.34, 4.97, 8.4], [0.55, 3.63, 10.34], [4.82, 5.31, 6.07], [7.33, 9.43, 5.03], [9.48, 8.13, 4.01], [9.97, 2.83, 8.15], [1.51, 1.61, 7.71], [7.17, 6.18, 5.95], [4.56, 1.99, 6.93], [4.77, 5.65, 0.75], [6.09, 3.38, 5.04], [7.32, 6.71, 9.99], [9.2, 0.13, 2.27], [10.43, 8.05, 9.93], [7.03, 0.95, 6.58], [6.07, 10.05, 8.84], [8.5, 3.34, 5.89], [10.05, 4.68, 1.87], [5.87, 1.04, 4.27], [4.88, 1.98, 9.45], [7.85, 3.98, 0.44], [4.83, 8.0, 5.53], [6.32, 6.98, 3.54], [0.41, 2.03, 1.8], [1.87, 6.59, 0.1]], "Ta": [[2.45, 9.97, 3.58], [2.21, 10.84, 0.51], [4.36, 9.35, 9.49], [5.92, 8.71, 4.02], [4.12, 6.85, 6.85], [4.09, 4.34, 2.07], [0.13, 1.77, 9.24], [4.22, 2.11, 4.99], [2.21, 5.05, 9.8], [1.25, 4.15, 4.68], [9.75, 6.52, 3.16], [5.88, 0.92, 8.09], [7.66, 6.64, 7.69], [7.5, 1.94, 5.01], [6.4, 2.93, 10.35], [6.02, 5.31, 4.54], [0.91, 8.19, 0.43]], "Ti": [[10.03, 9.06, 8.34], [9.5, 4.23, 7.05], [0.63, 6.38, 7.1], [0.79, 3.7, 1.39], [9.15, 9.73, 4.91], [3.14, 1.98, 8.37], [5.36, 6.15, 9.95], [8.61, 0.27, 0.6], [8.01, 4.09, 2.38], [7.17, 8.16, 0.73], [10.36, 1.22, 3.27]]}}, "density": {"method": "The volume that VASP's r²SCAN+rVV10 gave after the learned potential's quench.", "known_error": "It was 4% from the measured density (root mean square) in 45 oxide glasses and dense films.", "g_per_cm3": 6.93}, "thermal_conductivity": {"method": "Calculated by the harmonic theory of Allen and Feldman, in r²SCAN+rVV10 without spin, by our plane-wave PAW DFT code. That relaxed the cell's atoms again at its volume, to 0.003 eV/Å, and found its force constants by perturbation theory, at 500 eV and Γ. They were interpolated to 4×4×4 wavevectors, with the long-ranged forces of the Born charges. A mode's diffusivity sums its couplings to the others by the heat flux, and we gave that sum's delta function a Gaussian's standard deviation of 1.1 meV, which is four spacings of the lower half of the modes. The modes have Bose–Einstein statistics, and the structure is frozen at every temperature. Anharmonicity, the long free paths of sound waves, any electrons' heat and a film's interfaces are left out.", "known_error": "It usually reads low, and it failed its check on films. For about 55 bulk oxide glasses at room temperature, it gave a median 0.8 of the measured value, and 0.65 to 1.1 for eight in ten. About a quarter of those were measured as diffusivities, which we multiplied by our own heat capacities. For 19 oxide and nitride films the median was 0.8 too, but that range was 0.5 to 1.6, and it predicted the changes between one laboratory's films no better than assuming none. In–Zn and In–Ga–Zn oxides read 0.45 to 0.75, and no oxide of Hf or Zr could be checked. Other temperatures are nearly unchecked, and the cold values can be much lower still, as Si₃N₄'s was at 100 K.", "at_300_k_w_per_m_k": 0.791, "along_x_y_and_z_at_300_k_w_per_m_k": [0.772, 0.773, 0.829], "by_temperature_w_per_m_k": {"100 K": 0.377, "150 K": 0.533, "200 K": 0.647, "250 K": 0.73, "300 K": 0.791, "400 K": 0.871, "500 K": 0.916, "600 K": 0.945}}, "dielectric_response": {"method": "Perturbation theory in r²SCAN+rVV10 by our DFT code, on a shifted 2×2×2 mesh, with the ions' part from the harmonic modes at Γ. One soft mode can dominate that part in a cell.", "known_error": "These weren't themselves checked against measurements. In 356 oxide cells both constants were a median 2% above those of a method in VASP, whose static constant erred by about 25% against measured oxides. That one was 1.6 to 1.8 times too high for five of nine films with much La or Zr, and only 0.4 to 0.6 of the four highest measured constants, those of Nb₂O₅, SrTa₂O₆, LaLuO₃ and a bismuth borate.", "electronic_dielectric_constant": 5.02, "static_dielectric_constant": 28.3, "mean_born_charges_e": {"Bi": 4.7, "O": -2.67, "Ta": 6.67, "Ti": 5.18}}, "run_times": ["r²SCAN+rVV10 relaxation, perturbation theory with a field and Allen–Feldman sums in our DFT code (100 atoms): 476 s on 16 vCPUs (AMD EPYC)."]}